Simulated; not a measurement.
{"formula": "CdZn3Te4", "space_group": "P-43m", "property": "point defect", "of": {"defect": "interstitial Zn"}, "method": {"name": "r²SCAN+rVV10 supercell at one k-point, searched from several starting structures in PBEsol, corrected for its size, and set against HSE06's band edges", "program": "VASP 6.6.1, with our DFT code for the band edges and the permittivity, and pydefect 0.10.1 for the correction", "known_error": "This sort of defect wasn't checked systematically, but donors' levels deeper than 0.1 eV were 0.4 eV from measured ones on average, and anion vacancies' 0.6 eV; formation energies were 0.5 eV off for Schottky and Frenkel pairs, nearly all in halides, and a like calculation of neutral oxygen vacancies was 0.8 eV off."}, "notes": ["Charges from +2 to −2 were calculated, in a supercell of 48 atoms whose images lie 10.7 Å apart. There, at one mean-value k-point, away from Γ, VASP relaxed ten defect structures with PBEsol, and then, with r²SCAN+rVV10, the best at each charge that the defect held. A relaxation stops, often at its first step in the second functional, once it is predicted to gain under 4 meV more in the first or 8 meV in the second, and that gain is counted. One that runs out of steps may have up to 50 meV left. The size correction (after Kumagai and Oba) uses a static permittivity of 10.5.", "Each charge's spin was chosen in PBEsol, at a k-point that splits degenerate levels, so a higher one may be the true one. Only its likeliest places were calculated, so a lower one may have been missed. Only the nearest neighbours are listed, so longer bonds may be left out.", "The remaining notes are on the crystal's structure and ground state.", "The gap in r²SCAN+rVV10 is typically 20 to 30% too narrow, by our tests.", "With spin–orbit coupling a gap in r²SCAN+rVV10 is usually too narrow, so it needn't be nearer the real one than the gap without."], "caution": "Some of these results are doubtful; see the notes after them.", "structure": {"cell": {"a": 6.192}, "sites": [["Cd", "1a", 0, 0, 0], ["Zn", "3c", 0, 0.5, 0.5], ["Te", "4e", 0.2598, 0.2598, 0.2598]], "relaxed_in": "r²SCAN+rVV10", "starting_structure": "an ordered model of a disordered alloy, made by putting other elements into a structure from the Materials Project or the Crystallography Open Database and relaxing it with the learned potential PET-OMat"}, "values": {"host_band_gap_eV": 2.04, "stable_charges": [2, 1, 0], "transition_levels": [{"charges": "+2/+1", "above_valence_band_eV": 1.16, "below_conduction_band_eV": 0.89}, {"charges": "+1/0", "above_valence_band_eV": 1.46, "below_conduction_band_eV": 0.58}], "formation_energy_with_fermi_level_at_valence_band_top_eV": {"+2": 0.01, "+1": 1.17, "0": 2.63, "-1": 5.15, "-2": 7.52}, "formation_energy_with_fermi_level_in_mid_gap_eV": 2.06, "growth_for_these_energies": {"favours_the_defect": "most", "chemical_potentials_from_elements_at_0_K_eV": {"Zn": -0.04}, "in_equilibrium_with": ["the phases into which the crystal would decompose, in its place", "elemental Cd", "solid ZnTe from the Materials Project"]}, "opposite_growth": {"chemical_potentials_from_elements_at_0_K_eV": {"Zn": -1.07}, "in_equilibrium_with": ["the phases into which the crystal would decompose, in its place", "elemental Te", "solid CdTe from the Materials Project"], "adds_to_formation_energy_eV": 1.03}, "unpaired_electrons": {"+2": 0, "+1": 1, "0": 0}, "capture_of_a_carrier": {"charge_before": 1, "captures": "hole", "zero_phonon_line_eV": 1.15, "relaxation_energy_eV": 0.3, "mean_phonon_energy_meV": null, "huang_rhys_factor": null, "classical_barrier_to_nonradiative_capture_eV": null, "emission_peak_if_radiative_eV": 0.86, "emission_width_at_300_K_eV": 0.3}}, "ground_state": {"method": "r²SCAN+rVV10", "program": "our DFT code", "energy_above_hull_meV_per_atom": 11, "magnetic_order": "none"}, "notes_on_the_results": {"notes": ["Aligned by the mean electrostatic potential, HSE06's valence-band top lies 0.25 eV below r²SCAN+rVV10's, and its conduction-band bottom 0.23 eV above r²SCAN+rVV10's, whose gap is 1.57 eV with the supercell's settings. These values leave out spin–orbit coupling, which narrows the ground state's gap by 0.27 eV. Unless it is said below, a deep level stays put while those edges move, so its depth changes by that edge's shift.", "No negative state was found to be stable in the gap (though the crossing (0/−1) lies only 0.48 eV inside the conduction band).", "At a charge of +2, it has 4 Te at 2.65 Å and 6 Zn at 3.18 to 3.22 Å. At a charge of +1, with one unpaired electron and 39% of the atoms' spin on one Zn, it has 4 Te at 2.79 Å, 4 Zn at 3.12 to 3.18 Å and 2 Cd at 3.16 Å. At a charge of 0, it has 4 Te at 2.89 Å, 4 Zn at 3.05 to 3.11 Å and 2 Cd at 3.06 Å.", "These energies put the crystal 11 meV per atom above its competing phases of other formulas, which is within the functional's error, so it is taken as level with them, which narrows the chemical potentials' range or fixes them. From its element at 0 K, whatever else that would form, it costs 0.03 eV less.", "At a charge of +1 the defect can capture a hole from the valence-band top, which frees 1.15 eV. The atoms then rearrange, by 35.7 amu^½ Å in mass-weighted distance, and give 0.30 eV to phonons, so the emission peaks at 0.86 eV. Of that relaxation, 0.08 eV is the correction for the cell's size, mostly for the ions' polarisation beyond it. The motion and its forces are only those within the cell. An atom moves by 1.5 Å or more, so that distance is too long if a like site lies nearer. By the forces that set off that motion, the phonons' mean energy is 15 meV, and so the Huang–Rhys factor is 19. That makes the band 0.16 eV wide at half its height in the cold, and 0.30 eV at 300 K. The two states' parabolas cross 0.62 eV up, which is the classical barrier to capture without light. Any error in HSE06's gap passes into these energies. One pair of parabolas doesn't describe so long a move, so the phonons' energy, the Huang–Rhys factor and the barrier can't be trusted. In our tests in GaN, this method's emission peaks were 0.15 to 0.9 eV too low."]}, "run_times": {"this_property": ["Our DFT code, r²SCAN single point, 2 runs (8 atoms): 6 s (54 k-points) and 10 s (256 k-points) on 4 vCPUs (AMD EPYC).", "Our DFT code, r²SCAN single point with band energies, 3 runs (8 atoms): from 6 s (5×5×5 k-mesh, bands at 4 k-points) to 10 s (54 k-points, bands at 19 k-points) on 4 vCPUs (AMD EPYC), summing to 25 s.", "Our DFT code, HSE06 single point with band energies (8 atoms, 54 k-points, bands at 1 k-point): 18 s on 16 vCPUs (AMD EPYC).", "Our DFT code, r²SCAN DFPT Γ-point phonons, permittivity and Born charges with their ground state (8 atoms, 54 k-points, 6×6×6 k-mesh for the density and further k-points of its own for the field's response): 75 s on 4 vCPUs (AMD EPYC).", "pydefect, finite-size charge corrections, 14 runs: 1 to 3 s each on 4 vCPUs, summing to 27 s.", "Its runs, timed or not, include those on the perfect crystal, and any on an element, but not those behind its hull of competing phases."]}}